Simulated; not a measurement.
{"formula": "Rb2Te2", "space_group": "P-62m", "property": "infrared spectrum", "method": {"name": "r²SCAN+rVV10, from the harmonic vibrations at Γ and the Born charges, with the response to a field in r²SCAN", "program": "dft", "known_error": "In our tests of r²SCAN on 200 measured infrared and Raman lines of 41 crystals, half of the frequencies were within 1.6% and nine in ten within 7%, soft ones worst, but no intensity was compared with a measurement."}, "notes": ["By symmetry, the optical modes are 4A1′ + 5E″, seen in Raman spectra alone; 3A2″, seen in infrared spectra alone; 6E′, seen in both Raman and infrared spectra; and A1″ + 3A2′, seen in neither.", "Only a few kinds of bond are examined in naming a mode's motion, so it may also stretch others.", "The lines are at their harmonic, transverse frequencies. Stability away from Γ wasn't calculated. Intensities are areas, averaged over directions and for a mole of the formula as it's written. A relative one has the largest as 100, and is null where symmetry forbids the line. Brackets give the direction of the field that is absorbed. Only the main shares of the kinetic energy are given.", "The values leave out spin–orbit coupling.", "The remaining notes are on the crystal's structure and ground state.", "A real form can lie above another if it is made at high pressure or temperature. DFT can also misrank two forms, as r²SCAN puts rutile above anatase, and hcp Co above bcc.", "Without spin–orbit coupling, a narrow gap in r²SCAN+rVV10 of a compound of Sb, Te, Hg or Tl can be too wide as well as too narrow.", "With spin–orbit coupling a gap in r²SCAN+rVV10 is usually too narrow, so it needn't be nearer the real one than the gap without."], "caution": "The crystal's structure or ground state is in some doubt; see the notes after the results.", "structure": {"cell": {"a": 9.911, "c": 6.579}, "sites": [["Rb", "3f", 0.3192, 0, 0], ["Rb", "3g", 0.6531, 0, 0.5], ["Te", "2e", 0, 0, 0.2876], ["Te", "4h", "1/3", "2/3", 0.2135]], "relaxed_in": "r²SCAN+rVV10", "starting_structure": "a calculated one from the Materials Project"}, "values": {"infrared_active_lines": 9, "strongest_line_cm-1": 94, "its_intensity_km_per_mol": 66.8, "total_intensity_km_per_mol": 132, "highest_polar_longitudinal_frequency_cm-1": 112, "lines": [{"frequency_cm-1": 27, "symmetry": "E″", "relative_intensity": null, "raman_active": true, "kinetic_energy": "Te 68%, Rb 32%", "motion": "turns Te₂ groups"}, {"frequency_cm-1": 35, "symmetry": "E″", "relative_intensity": null, "raman_active": true, "kinetic_energy": "Te 70%, Rb 30%", "motion": "turns Te₂ groups"}, {"frequency_cm-1": 40, "symmetry": "A1″", "relative_intensity": null, "raman_active": false, "kinetic_energy": "Te 100%", "motion": "shifts Te₂ groups"}, {"frequency_cm-1": 41, "symmetry": "A2″ (∥ c)", "relative_intensity": 0, "raman_active": false, "kinetic_energy": "Te 99%", "motion": "shifts Te₂ groups"}, {"frequency_cm-1": 43, "symmetry": "E″", "relative_intensity": null, "raman_active": true, "kinetic_energy": "Te 98%", "motion": "turns Te₂ groups"}, {"frequency_cm-1": 48, "symmetry": "E′ (⊥ c)", "relative_intensity": 0, "raman_active": true, "kinetic_energy": "Te 70%, Rb 30%", "motion": "shifts Te₂ groups"}, {"frequency_cm-1": 51, "symmetry": "E′ (⊥ c)", "relative_intensity": 0, "raman_active": true, "kinetic_energy": "Te 65%, Rb 35%", "motion": "shifts Te₂ groups"}, {"frequency_cm-1": 65, "symmetry": "A2″ (∥ c)", "relative_intensity": 57, "raman_active": false, "kinetic_energy": "Rb 61%, Te 39%"}, {"frequency_cm-1": 67, "symmetry": "E″", "relative_intensity": null, "raman_active": true, "kinetic_energy": "Rb 69%, Te 31%"}, {"frequency_cm-1": 68, "symmetry": "A2′", "relative_intensity": null, "raman_active": false, "kinetic_energy": "Rb 99%"}, {"frequency_cm-1": 68, "symmetry": "A1′", "relative_intensity": null, "raman_active": true, "kinetic_energy": "Rb 99%"}, {"frequency_cm-1": 72, "symmetry": "E″", "relative_intensity": null, "raman_active": true, "kinetic_energy": "Rb 67%, Te 33%"}, {"frequency_cm-1": 73, "symmetry": "A2″ (∥ c)", "relative_intensity": 0, "raman_active": false, "kinetic_energy": "Rb 98%"}, {"frequency_cm-1": 75, "symmetry": "E′ (⊥ c)", "relative_intensity": 11, "raman_active": true, "kinetic_energy": "Rb 95%"}, {"frequency_cm-1": 83, "symmetry": "E′ (⊥ c)", "relative_intensity": 1, "raman_active": true, "kinetic_energy": "Rb 67%, Te 33%"}, {"frequency_cm-1": 90, "symmetry": "A1′", "relative_intensity": null, "raman_active": true, "kinetic_energy": "Rb 100%"}, {"frequency_cm-1": 90, "symmetry": "A2′", "relative_intensity": null, "raman_active": false, "kinetic_energy": "Rb 100%"}, {"frequency_cm-1": 92, "symmetry": "E′ (⊥ c)", "relative_intensity": 29, "raman_active": true, "kinetic_energy": "Rb 68%, Te 32%"}, {"frequency_cm-1": 94, "symmetry": "E′ (⊥ c)", "relative_intensity": 100, "raman_active": true, "kinetic_energy": "Rb 65%, Te 35%"}, {"frequency_cm-1": 170, "symmetry": "A1′", "relative_intensity": null, "raman_active": true, "kinetic_energy": "Te 100%", "motion": "stretches Te–Te"}, {"frequency_cm-1": 170, "symmetry": "A2′", "relative_intensity": null, "raman_active": false, "kinetic_energy": "Te 99%", "motion": "stretches Te–Te"}, {"frequency_cm-1": 176, "symmetry": "A1′", "relative_intensity": null, "raman_active": true, "kinetic_energy": "Te 99%", "motion": "stretches Te–Te"}]}, "ground_state": {"method": "r²SCAN+rVV10", "program": "dft", "energy_above_hull_meV_per_atom": 31, "magnetic_order": "none"}, "notes_on_the_results": {"notes": ["The Born charges, as means over directions and each element's atoms, are 1.07 for Rb and −1.07 for Te.", "The remaining notes are on the crystal's structure and ground state.", "The crystal lies 31 meV per atom above another structure of this formula, one from the Materials Project in space group Pbam."]}, "run_times": {"this_property": ["r²SCAN+rVV10 finite-difference Γ-point phonons with their ground state (12 atoms, 80 k-points): 6.8 min on 4 vCPUs (Intel Xeon Platinum 8488C).", "r²SCAN DFPT permittivity and Born charges with their ground state (12 atoms, 80 k-points, 175-point k-mesh for the density and further k-points of its own for the field's response): 5.7 min on 4 vCPUs (Intel Xeon 6975P-C).", "Together these used 50 vCPU-minutes."]}}